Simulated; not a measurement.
{"formula": "LaMg2CrH8", "space_group": "P-3m1", "property": "relaxed structure and formation energy", "method": {"name": "r²SCAN", "program": "dft", "known_error": "On compounds other than oxides and halides in our tests, it missed measured formation enthalpies by 0.06 eV per atom and volumes by 1.6% on average. Its competing phases and elements may have used any of our builds. Put on one zero, their energies agreed within 0.13 meV per atom in nine of ten, but about one magnetic run in fifty ended in another state."}, "notes": ["A learned potential took the relaxation's first steps, and DFT finished it. No distortion of lower symmetry was looked for, except any that an order of spins or orbitals brings, so the crystal may be unstable against one.", "The hull is built from a list of measured and predicted phases of these elements, in the same method. Most of those were relaxed by a learned potential and then loosely by DFT, which in a few left the potential's cell as it was.", "In our tests the cohesive energies of 22 transition metals missed by 0.4 eV per atom on average, and a compound carries its elements' errors in proportion.", "The formation energy leaves out zero-point energy, which matters with so much hydrogen.", "A label such as H1 counts that element's sites, in the structure's order.", "Our list of phases has no other structure of this formula, so none was compared.", "Its gap is called direct or indirect in the zone of the magnetic cell, which is twice as large as the crystal's primitive cell and folds its bands.", "r²SCAN can choose the wrong magnetic order, or give one to a crystal that really has none.", "r²SCAN puts the magnetic metals Cr, Fe and Co too low in energy beside many of their compounds, so this crystal's energy above the hull may be too high."], "caution": "Some of these results are doubtful; see the notes after them.", "values": {"formation_energy_eV_per_atom": -0.343, "energy_above_hull_meV_per_atom": 25, "cohesive_energy_eV_per_atom": 2.8, "band_gap_eV": 0.16, "gap_is_direct": false, "least_direct_gap_eV": 0.77, "density_g_per_cm3": 3.59, "volume_Å3_per_atom": 9.53, "magnetic_order": "antiferromagnetic", "kind_of_order_is_decided_in_this_method": true, "net_moment_μB_per_formula_unit": 0.0, "dimensions_of_bonding": 3, "is_polar": false, "nearest_neighbours_Å": {"Cr–H": 1.67, "Mg–H": 1.99, "La–H": 2.51}, "neighbours": {"La": "12 H (6 at 2.51 and 6 at 2.71 Å) [LaH₁₂ icosahedron]", "Mg": "10 H (1 at 1.99, 3 at 2.11 and 6 at 2.34 Å)", "Cr": "6 H at 1.67 Å [CrH₆ octahedron]", "H1": "1 Mg at 1.99 Å and 3 La at 2.71 Å", "H2": "1 Cr at 1.67 Å, 3 Mg (1 at 2.11 and 2 at 2.34 Å) and 1 La at 2.51 Å"}, "shortest_distances_of_other_pairs_Å": {"Mg–Cr": 2.77, "Mg–Mg": 3.03, "La–Cr": 3.05, "La–Mg": 3.57}, "lowest_mixture_of_other_formulas": [{"formula": "Mg3CrH8", "space_group": "P2_12_12_1", "share_of_atoms": 0.5, "formation_energy_eV_per_atom": -0.216, "structure_is_from": "OQMD"}, {"formula": "LaH3", "space_group": "P6_3cm", "share_of_atoms": 0.25, "formation_energy_eV_per_atom": -0.683, "structure_is_by_analogy": true}, {"formula": "LaMg2H7", "space_group": "P4_12_12", "share_of_atoms": 0.208, "formation_energy_eV_per_atom": -0.433, "structure_is_from": "the Materials Project"}, {"formula": "Cr", "share_of_atoms": 0.042}], "energy_above_that_mixture_meV_per_atom": 25}, "structure": {"cell": {"a": 4.65, "c": 6.109}, "sites": [["La", "1a", 0, 0, 0], ["Mg", "2d", "1/3", "2/3", 0.3855], ["Cr", "1b", 0, 0, 0.5], ["H", "2d", "1/3", "2/3", 0.0597], ["H", "6i", 0.1705, 0.8295, 0.6564]], "relaxed_in": "r²SCAN", "before_relaxation": {"source": "a calculated one from the Alexandria database", "space_group": "P-3m1", "cell": {"a": 4.598, "c": 6.185}, "sites": [["La", "1a", 0, 0, 0], ["Mg", "2d", "1/3", "2/3", 0.3803], ["Cr", "1b", 0, 0, 0.5], ["H", "2d", "1/3", "2/3", 0.0556], ["H", "6i", 0.1695, 0.8305, 0.6625]]}}, "notes_on_the_results": {"notes": ["Through its 12 H, La shares faces with 6 Mg and 2 Cr, edges with 6 La, and corners with 6 Mg. Through its 10 H, Mg shares faces with 3 La, 3 Mg and 3 Cr, and corners with 3 La and 6 Mg. Through its 6 H, Cr shares faces with 2 La and 6 Mg.", "The formation energy is relative to double hcp La, hcp Mg, antiferromagnetic bcc Cr and H₂ molecules.", "Calculated moments can open a gap as narrow as this crystal's in one that is really a metal, as r²SCAN's do in TaSe₂, though a real gap may also be wider."]}, "run_times": {"relaxation_and_ground_state": ["The learned potential PET-OMat, first guess at the structure, which DFT may not use (12 atoms): 10 s on 4 vCPUs (AMD EPYC).", "r²SCAN single point, 4 runs (12 atoms): from 6 s (288 k-points, light settings) to 9 s (288 k-points, spin-polarised, light settings) on 4 vCPUs, summing to 32 s.", "r²SCAN single point, 10 runs (spin-polarised): from 5 s (24 atoms, 144 k-points, light settings) to 26 s (24 atoms, 432 k-points) on 16 vCPUs, summing to 2.1 min.", "r²SCAN relaxation, 3 runs (spin-polarised, 6 steps): from 10 s (12 atoms, 384 k-points) to 16 s (24 atoms, 80 k-points) on 16 vCPUs (Intel Xeon), summing to 36 s.", "r²SCAN single point with band energies, 2 runs (24 atoms, 432 k-points, spin-polarised): 17 s (bands at 13 k-points) and 56 s (bands at 69 k-points) on 16 vCPUs (Intel Xeon).", "Together these used 65 vCPU-minutes."]}}